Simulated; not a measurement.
{"formula": "Sr5InGe2", "space_group": "I4/mcm", "property": "orbital make-up of the electronic states", "method": {"name": "r²SCAN, with Löwdin's projections of the states", "program": "our DFT code", "known_error": "In our tests on 61 crystals, our DFT code and VASP agreed within 0.05 eV on a centre and 1 point on a share nine times in ten, but another choice of orbitals often changes a share by 10 to 60% of itself, and typically moves a centre by 0.1 eV, or by 0.3 for an early metal's d and 0.7 for a metal's p."}, "notes": ["Our DFT code projects the states on free atoms' orbitals, made orthogonal by Löwdin's method, and our own script averages over energy, so counts and shares are approximate.", "A shell's centre is the mean energy of the middle 80% of its filled states, over all its element's atoms, and its marks are the means around their 10% and 90% points. Its count includes its share of the bonds, so a formally empty shell has one too.", "Energies are from the Fermi level, and states are counted down to −17 eV. A shell may have gaps between its marks, so its centre is a mean and needn't be a level. Weight in a distant band can pull a mark far out, and the centre too.", "Densities of states are of both spins, and are converged to about 5%, except beside narrow peaks and in dips. Those at the Fermi level are averaged over about 0.1 eV, so beside a steep edge they take in its tail.", "The rest of the states lies in shells that aren't named, such as most elements' outer s, or in no orbital, as between the atoms. Most metals' empty p shells aren't projected on, so their neighbours' counts and shares take in part of that weight.", "The empty d shell of Sr is projected on for the shares, and not for the counts.", "The d shell of Sr is wide enough to take in part of the neighbours' states, so its weight at the Fermi level can be too high.", "These states are calculated without spin–orbit coupling, which would split In 5p."], "caution": "The crystal's structure or ground state is in some doubt; see the notes after the results.", "values": {"filled_shells": {"In 5s": {"electrons_per_atom": 1.7, "centre_eV": -4.99, "lower_mark_eV": -5.5, "upper_mark_eV": -3.5}, "In 5p": {"electrons_per_atom": 3.4, "centre_eV": -0.77, "lower_mark_eV": -1.9, "upper_mark_eV": -0.2}, "Ge 4s": {"electrons_per_atom": 1.7, "centre_eV": -7.6, "lower_mark_eV": -8.8, "upper_mark_eV": -5.5}, "Ge 4p": {"electrons_per_atom": 4.0, "centre_eV": -1.35, "lower_mark_eV": -3.0, "upper_mark_eV": -0.3}}, "states_at_the_fermi_level_per_eV_per_atom": 0.29, "mean_states_per_eV_per_atom_in_ranges_from_the_fermi_level": {"−1.5 to 0 eV": 0.82, "−0.3 to 0 eV": 0.81, "0 to 0.3 eV": 0.31, "0 to 1.5 eV": 0.44}, "shares_at_the_fermi_level_percent": {"Sr 4d": 39, "Ge 4p": 29, "In 5p": 26, "the rest": 5}, "states_at_the_fermi_level_per_eV_per_atom_of_its_element": {"Sr 4d": 0.18, "In 5s": 0.002, "In 5p": 0.61, "Ge 4s": 0.002, "Ge 4p": 0.34}}, "structure": {"cell": {"a": 8.318, "c": 16.331}, "sites": [["Sr", "4c", 0, 0, 0], ["Sr", "16l", 0.1755, 0.6755, 0.1346], ["In", "4a", 0, 0, 0.25], ["Ge", "8h", 0.3881, 0.8881, 0]], "relaxed_in": "r²SCAN", "starting_structure": "a calculated one from the Alexandria database"}, "ground_state": {"method": "r²SCAN", "program": "our DFT code", "energy_above_hull_meV_per_atom": 18, "magnetic_order": "antiferromagnetic"}, "notes_on_the_results": {"notes": ["Within 1.5 eV of the Fermi level the density of states, per eV and atom and averaged over about 0.1 eV, is highest (1.17) at −0.35 eV. It stays above half of that from −1.23 to −0.08 eV. Within 1.5 eV of the Fermi level it is lowest (0.21) at +0.65 eV.", "The remaining notes are on the crystal's structure and ground state.", "DFT often gives a metal weak moments that the real one lacks, so this one's may not be real."]}, "run_times": {"this_property": ["Our DFT code, r²SCAN single point with density of states, 2 runs (32 atoms, 75 k-points, 256-point k-mesh for the density of states, spin-polarised): 4.1 to 4.2 min each on 16 vCPUs (AMD EPYC).", "Of these, the runs added for the analysis of the shells (methods run: r²SCAN) used 68 vCPU-minutes.", "Of these, the runs added for the analysis of the Fermi level (methods run: r²SCAN) used 66 vCPU-minutes.", "A calculation may also rest on runs that weren't added for it."]}}